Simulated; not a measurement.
{"formula": "ScVRu2", "space_group": "P4/mmm", "property": "plasma frequency and Fermi velocity", "method": {"name": "r²SCAN", "program": "The DFT code and BoltzTraP2 26.3.1", "known_error": "In our tests on 28 metals, its plasma frequencies missed the measured ones by 13% in the median and were mostly too high, most of all in the magnets Fe and FeSn, at 1.7 and 2.6 times the measured."}, "notes": ["BoltzTraP2 interpolated the bands from 315 irreducible k-points. The sums over the Fermi surface are at 300 K, without spin–orbit coupling. The plasma frequency is Drude's, unscreened. All electrons are taken to have one mean free path λ, which isn't calculated. Correlations that make electrons heavier are left out."], "structure": {"cell": {"a": 4.364, "c": 3.077}, "sites": [["Sc", "1a", 0, 0, 0], ["V", "1c", 0.5, 0.5, 0], ["Ru", "2e", 0, 0.5, 0.5]], "relaxed_in": "r²SCAN", "starting_structure": "a calculated one from the Alexandria database"}, "values": {"plasma_frequency_eV": 4.8, "rms_fermi_velocity_1e5_m_per_s": 5.57, "resistivity_times_mean_free_path_1e-16_ohm_m2": 13.1, "lowest_plasma_frequency_eV": 4.59, "highest_plasma_frequency_eV": 5.2, "resistivity_times_mean_free_path_along_best_axis_1e-16_ohm_m2": 11.1, "resistivity_times_mean_free_path_along_worst_axis_1e-16_ohm_m2": 14.4}, "ground_state": {"method": "r²SCAN", "program": "dft", "energy_above_hull_meV_per_atom": 47, "magnetic_order": "none"}, "notes_on_the_results": {"notes": ["The plasma frequency is 4.59 eV in the ab plane and 5.20 along c, with a root mean square of 4.80. On their own k-mesh, these sums have 0.42 states per eV and atom at the Fermi level.", "The resistivity times λ is 14.4 × 10⁻¹⁶ Ω m² in the ab plane and 11.1 along c, with a harmonic mean of 13.1.", "The remaining notes are on the crystal's structure and ground state.", "The crystal lies 47 meV per atom above another structure of this formula, one from OQMD in space group P4/mmm too but with its atoms arranged differently."]}, "run_times": {"this_property": ["r²SCAN single point with band energies, 3 runs (4 atoms, 784 k-points): from 10 s (bands at 135 k-points) to 14 s (bands at 320 k-points) on 4 vCPUs (Intel Xeon), summing to 36 s.", "BoltzTraP2, band interpolation and Boltzmann transport, 2 runs (4 atoms, 9 bands): 11 s (135 irreducible k-points) and 13 s (315 irreducible k-points) on 4 vCPUs (AMD EPYC).", "Together these used 4.0 vCPU-minutes."]}}